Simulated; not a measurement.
{"formula": "NaI", "space_group": "Fm-3m", "property": "the elastic constants, and the bulk, shear and Young's moduli", "method": {"name": "small strains, starting from the crystal as relaxed in r²SCAN", "program": "VASP 6.6.1", "run_in": "r²SCAN", "as_run": ["VASP strained the relaxed crystal, in r²SCAN."], "in_general": "The cell is strained slightly along each independent direction, its atoms are relaxed, and the elastic constants are read from the stresses, in the ground state's own method and magnetic order. The moduli are Hill's means for a dense polycrystal at 0 K. They say how a perfect crystal gives at first, and nothing of when it yields or breaks. Our DFT code, VASP or ABINIT gives the forces and stresses, and our own scripts fit the constants to them. Outside our DFT code they also relax the atoms, and they correct VASP's stress for its cutoff."}, "notes": ["VASP strained the relaxed crystal, in r²SCAN."], "structure": {"cell": {"a": 6.458}, "sites": [["Na", "4a", 0, 0, 0], ["I", "4b", 0.5, 0.5, 0.5]], "relaxed_in": "r²SCAN", "starting_structure": "a measured one from the Crystallography Open Database"}, "values": {"bulk_modulus_in_GPa": 17, "shear_modulus_in_GPa": 10, "Young's_modulus_in_GPa": 25}, "notes_on_the_results": {"notes": ["Elastic constants in GPa (atoms relaxed under strains of about 1%): C₁₁ = 35.2, C₁₂ = 7.9, C₄₄ = 8.3.", "A polycrystal, by Hill's mean: bulk modulus 17.0 GPa, shear modulus 10.1 GPa, Young's modulus 25.3 GPa, Poisson's ratio 0.25."]}, "run_times": {"this_calculation": ["The learned potential PET-OMat, finite-difference Hessian to precondition DFT's relaxation, 2 runs (2 atoms): 1 s each on 4 vCPUs (AMD EPYC).", "VASP, r²SCAN relaxation in a fixed cell for the elastic constants, 2 runs (2 atoms, 7×7×7 k-mesh, 1 step): 52 to 53 s each on 4 vCPUs (AMD EPYC).", "Together these used 7.1 vCPU-minutes."]}}